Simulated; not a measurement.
{"formula": "RuBr4F6", "space_group": "P2_1/c", "property": "Mössbauer parameters", "of": {"nucleus": "99Ru"}, "method": {"name": "r²SCAN+rVV10", "program": "dft", "known_error": "In our tests its isomer shifts missed 11 measured ones by 0.06 mm/s on average, of a range of 1.9."}, "notes": ["The parameters are for atoms at rest. Velocities are for the γ ray of 89.4 keV. The coupling is eQVzz, for the excited level's tabulated quadrupole moment Q of +231 mb (Stone, IAEA, INDC(NDS)-0833, 2021).", "The hyperfine field rests on the calculated magnetic order, leaves out its orbital and dipolar parts, which can be as large, and isn't given as a value. In our tests on two oxides, with parallel spins, it was 0.9 and 2.9 times the measured one.", "The isomer shift is against Ru metal, from the density at the nucleus by a straight line that is fitted to the measured shifts of 11 sites. Four of those are complex ions, which we calculated in salts of our own choice. We haven't compared this nucleus's calculated couplings with measured ones.", "The gradients are those of the magnetic state, whose order, uneven filling of the orbitals or slight distortion can give a site a gradient or an asymmetry that the structure's symmetry forbids.", "The gradient at Ru depends on how its open d shell is filled, which spin–orbit coupling, left out here, can change. In our tests on four salts of Fe with nearly degenerate d orbitals, the splittings were mostly 1.6 to 3 times too large.", "The remaining notes are on the crystal's structure and ground state.", "Without a U, the gap in r²SCAN+rVV10 of a compound with moments on an open d shell can be several times too narrow.", "r²SCAN+rVV10 can choose the wrong magnetic order, or give one to a crystal that really has none."], "caution": "The crystal's structure or ground state is in some doubt; see the notes after the results.", "values": {"sites": {"Ru": {"isomer_shift_mm_per_s": 0.06, "quadrupole_coupling_mm_per_s": -0.35, "Vzz_1e21_V_per_m2": -4.58, "asymmetry": 0.45, "Vzz_axis": "towards a neighbouring F", "contact_hyperfine_field_T": null}}}, "structure": {"cell": {"a": 5.304, "b": 10.714, "c": 7.481, "beta": 87.09}, "sites": [["Ru", "2a", 0, 0, 0], ["Br", "4e", 0.236, 0.131, 0.4512], ["Br", "4e", 0.4479, 0.649, 0.8594], ["F", "4e", 0.1319, 0.576, 0.2895], ["F", "4e", 0.0957, 0.639, 0.6344], ["F", "4e", 0.3048, 0.078, 0.0374]], "relaxed_in": "r²SCAN+rVV10", "starting_structure": "a guess, made by putting other elements into another crystal's structure, and relaxing or resizing it with learned potentials"}, "ground_state": {"method": "r²SCAN+rVV10", "program": "dft", "energy_above_hull_meV_per_atom": 0, "magnetic_order": "antiferromagnetic"}, "notes_on_the_results": {"notes": ["At Ru the calculation gives a contact hyperfine field of size 55.6 T.", "By Löwdin's projections, Ru's d orbitals hold 5.58 electrons, and dxy + dx²−y² − (dxz + dyz)/2 − dz² is −0.02, with z along the axis of Vzz. These counts move charge from anions to cations, so they compare only between sites with like neighbours, and to about 0.03 electron. A positive imbalance makes Vzz more positive, but uneven p orbitals, which aren't counted, often outweigh it.", "The remaining notes are on the crystal's structure and ground state.", "The ground state leaves out spin–orbit coupling, which is strong on Ru, and can change or remove the moments, and with them the order and any gap."]}, "run_times": {"this_property": ["r²SCAN+rVV10 single point with electric field gradients (22 atoms, 108 k-points, spin-polarised): 25 s on 16 vCPUs (AMD EPYC).", "r²SCAN+rVV10 single point (22 atoms, 108 k-points, spin-polarised): 31 s on 16 vCPUs (AMD EPYC).", "Together these used 15 vCPU-minutes."]}}